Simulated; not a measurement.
{"formula": "Y3MgO", "space_group": "Pm-3m", "property": "Raman spectrum", "method": {"name": "harmonic modes at Γ, from force constants by perturbation theory in r²SCAN", "program": "The DFT code, with our own scripts for the modes and their symmetries", "known_error": "In our tests on 8 metals, half of 23 measured Raman lines were met within 2.1%, but three were 13 to 15% off."}, "notes": ["The k-points can move a metal's low modes far: in our tests a denser mesh raised one by half in one metal, and made a large imaginary one real in another."], "structure": {"cell": {"a": 4.835}, "sites": [["Y", "3c", 0, 0.5, 0.5], ["Mg", "1a", 0, 0, 0], ["O", "1b", 0.5, 0.5, 0.5]], "relaxed_in": "r²SCAN", "starting_structure": "a calculated one from the Alexandria database"}, "values": {"lines_allowed_by_symmetry": 0, "strongest_line_cm-1": null, "strongest_line_percent_of_area": null, "strongest_line_efficiency_1e-9_per_cm_per_sr": 0, "total_efficiency_1e-9_per_cm_per_sr": 0, "lines": [], "optical_modes_by_where_symmetry_allows_them": {"infrared": "3T1u", "neither Raman nor infrared": "T2u"}}, "ground_state": {"method": "r²SCAN", "program": "dft", "energy_above_hull_meV_per_atom": 28, "magnetic_order": "none"}, "notes_on_the_results": {"notes": ["There is no first-order Raman line. Weaker scattering by pairs of phonons isn't calculated.", "A separate calculation of its harmonic spectrum, by frozen waves, found no imaginary mode at its own wavevectors."]}, "run_times": {"this_property": ["r²SCAN DFPT Γ-point phonons with their ground state (5 atoms, 864 k-points): 73 s on 16 vCPUs (Intel Xeon)."]}}